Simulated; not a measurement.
{"formula": "MgNiRuP2", "space_group": "I-4m2", "property": "optical response and colour of a metal", "method": {"name": "r²SCAN", "program": "dft", "known_error": "In our tests on 21 metals, its reflectance near 633 nm missed the measured one by 4 percentage points in the median, but by 19 to 28 in copper, TiN and AuAl₂, and in an earlier test by 38 in VN."}, "notes": ["The spectrum is that of independent particles, without local fields or spin–orbit coupling. The free electrons' damping isn't calculated, but taken as 0.1 eV. The transitions between bands are smeared by 0.1 eV, and their lifetimes, which would smooth peaks and dips, are left out.", "A reflectance is a flat surface's at normal incidence, and the colour is that of its mirror reflection in daylight. They and ε are means over polarisations. The film is free-standing and has that mean ε, and the sunlight is AM1.5G. The sphere is far smaller than the wavelength, and a value for a range is a mean over photon energy. The dip is the lowest clear local minimum from 390 to 750 nm, and its place is only rough.", "These are the figures of the magnetic order that is given, and can change much with that order. The plasma energy and colour can be far off if the moments are false.", "The lowest plasmon is taken as the first energy at which ε₁ rises through zero with an ε₂ under 2, or under 5 if that zero is sharp. The strongest peak of energy loss can lie far higher. Over 8 eV ε₁ often grazes zero, so the plasmon can be many eV wide, and another zero could have counted. Its energy hasn't been tested against measurement."], "caution": "The crystal's structure or ground state is in some doubt; see the notes after the results.", "values": {"unscreened_plasma_energy_of_free_electrons_eV": 2.78, "least_unscreened_plasma_energy_over_polarisations_eV": 2.16, "polarisation_of_plasmon_and_onset": "across c", "lowest_plasmon_eV": 20.98, "interband_onset_eV": null, "reflectance_percent": {"450 nm": 40, "550 nm": 45, "633 nm": 54, "650 nm": 56}, "permittivity_at_633_nm": {"ε1": -2.9, "ε2": 16}, "dip_in_reflectance": {"wavelength_nm": 420, "reflectance_percent": 36}, "interband_ε2": {"0.5 eV": 50, "0.75 eV": 38, "1 eV": 33, "1.25 eV": 30, "1.5 eV": 23, "2 eV": 15, "3 eV": 9.9, "5 eV": 9.8}, "plasmonic_quality_−ε1/ε2_at_633_nm": 0.18, "colour_CIELAB": {"L*": 73, "a*": 5, "b*": 7, "C*": 9}, "sunlight_absorbed_by_an_opaque_piece_percent": 48, "daylight_through_a_10_nm_film_percent": 35, "width_of_hyperbolic_range_eV": 0.0, "absorption_of_a_small_sphere_in_water_um2_per_um3": {"400 to 700 nm": 18, "700 to 1350 nm": 5.0}, "mean_interband_ε2_from_800_to_2500_nm": 34}, "structure": {"cell": {"a": 3.887, "c": 9.207}, "sites": [["Mg", "2a", 0, 0, 0], ["Ni", "2c", 0, 0.5, 0.25], ["Ru", "2d", 0, 0.5, 0.75], ["P", "4e", 0, 0, 0.3818]], "relaxed_in": "r²SCAN", "starting_structure": "a calculated one from the Open Quantum Materials Database"}, "ground_state": {"method": "r²SCAN", "program": "dft", "energy_above_hull_meV_per_atom": 77, "magnetic_order": "antiferromagnetic", "kind_of_order_is_decided_in_this_method": false}, "notes_on_the_results": {"notes": ["The free electrons' plasma energy is 2.78 eV (3.1 across c and 2.2 along c). The plasmon is given for light polarised across c, where the crystal conducts best. That polarisation's ε₁ first rises through zero at 0.67 eV, but with an ε₂ of 38 that is too damped to count as a plasmon. The lowest zero that is sharp, or has little loss, is the plasmon at 20.98 eV.", "Up to 8 eV, the mean ε₂ of the transitions between bands has a local peak of 14 at 4.0 eV. For light polarised across c, the ε₂ of the transitions between bands is already over 1 at 0.3 eV, the lowest energy that is looked at, so no onset is given. A clear window, in which it stays under 1 just above the plasmon, is looked for only where the plasmon lies under 5 eV.", "At 633 nm, depending on the polarisation, it reflects 53% across c and 57% along c, a contrast of 4 points.", "Between 0.5 and 5 eV, a small sphere of it in water absorbs with its most prominent peak at 2.83 eV, where its cross-section for each volume is 23 μm² per μm³ and ε is −0.27 + 6.9i for the polarisation that absorbs most. By 5 eV that cross-section has risen further, to 52. The sphere's plasmon needs ε₁ near −3.5 and a small ε₂.", "From 5.24 eV to 6.65 eV, ε₁ is negative for one polarisation and positive for another, and that is the widest of several such stretches. But to count as hyperbolic it has to be larger in size than ε₂ in both, and no such range is 0.05 eV wide. Within that stretch it comes nearest at 5.39 eV, where ε is −1.5 + 7.9i across c and 1.4 + 6.9i along c.", "The remaining notes are on the crystal's structure and ground state.", "The magnetic order is undecided, since the lowest states are too close to rank with confidence. Only some starts reach its moments, and DFT often gives such a metal moments that the real one lacks, so this one's may not be real."]}, "run_times": {"this_property": ["r²SCAN single point with independent-particle optics (10 atoms, 784 k-points, 196-point k-mesh for the optics, 120 bands, k·p interpolation between the k-points, spin-polarised): 48 s on 16 vCPUs (AMD EPYC)."]}}